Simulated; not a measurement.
{"formula": "Cu2ZnGeTeS3", "space_group": "Cm", "property": "dielectric response", "method": {"name": "r²SCAN perturbation theory, at 0 K", "program": "dft"}, "notes": ["In our tests on crystals that have gaps under 1.5 eV and no Pb or Bi, the electronic permittivity was up to 40% off.", "Our six compounds of Cu had electronic permittivities 15 to 38% too high.", "The indices and the reflectance, at normal incidence, hold well below the gap and above the vibrations, and the polarisability is by Clausius and Mossotti's relation. A single permittivity is a mean over directions, and the single index and the reflectance follow from the mean electronic permittivity. The principal indices are listed lowest first, and the birefringence is their spread.", "Tensors have x along a and y in the plane of a and b, and a Born tensor is that of the atom at its site's listed position, with a row for each direction of the field. An element's sites are numbered in the structure's order.", "The listed frequencies are harmonic, at Γ and transverse, with each degenerate set given once. Stability away from Γ wasn't calculated.", "The static permittivity is for a cell that keeps its shape, so it leaves out any part from a piezoelectric strain.", "The values leave out spin–orbit coupling.", "The remaining notes are on the crystal's structure and ground state.", "r²SCAN puts Cu's and Ag's filled d levels too high, so such a compound's gap is typically 0.6 to 1.1 eV too narrow, and can close."], "caution": "Some of these results are doubtful; see the notes after them.", "values": {"static_permittivity": 12.2, "electronic_permittivity": 9.7, "ionic_permittivity": 2.55, "refractive_index": 3.11, "principal_refractive_indices": [3.046, 3.054, 3.238], "birefringence": 0.192, "reflectance_below_the_gap": 0.264, "electronic_polarisability_Å3_per_formula_unit": 29.1, "static_permittivity_tensor": [[12.0, 0, -0.1], [0, 12.8, 0], [-0.1, 0, 12.0]], "electronic_permittivity_tensor": [[9.34, 0, -0.14], [0, 9.28, 0], [-0.14, 0, 10.5]], "born_charges_e": [{"site": "Cu", "mean": 0.74, "tensor": [[0.74, 0.27, 0.03], [-0.32, 0.87, -0.02], [0.06, -0.13, 0.62]]}, {"site": "Zn", "mean": 2.19, "tensor": [[2.37, 0, -0.06], [0, 2.48, 0], [-0.07, 0, 1.7]]}, {"site": "Ge", "mean": 2.82, "tensor": [[2.73, 0, -0.01], [0, 2.84, 0], [0.06, 0, 2.89]]}, {"site": "Te", "mean": -0.95, "tensor": [[-1.6, 0, 0.28], [0, -0.34, 0], [-0.03, 0, -0.91]]}, {"site": "S1", "mean": -1.81, "tensor": [[-2.62, 0, 0.04], [0, -1.1, 0], [0.35, 0, -1.7]]}, {"site": "S2", "mean": -1.87, "tensor": [[-1.18, -0.1, -0.16], [-0.11, -2.81, 0.06], [-0.22, -0.29, -1.61]]}], "infrared_active_frequencies_cm-1": [72, 73, 85, 95, 103, 109, 145, 163, 171, 171, 185, 228, 254, 255, 269, 288, 299, 299, 319, 322, 351], "permittivity_that_each_adds": [0.03, 0.09, 0.03, 0.01, 0.01, 0.03, 0.04, 0.14, 0.04, 0.09, 0.2, 0.01, 0.24, 0.44, 0.19, 0.09, 0.21, 0.01, 0.15, 0.27, 0.24], "other_optical_frequencies_cm-1": [], "highest_polar_longitudinal_frequency_cm-1": 364}, "structure": {"cell": {"a": 7.785, "b": 7.657, "c": 6.694, "beta": 124.89}, "sites": [["Cu", "4b", 0, 0.2198, 0], ["Zn", "2a", 0.4911, 0, 0.457], ["Ge", "2a", 0.9678, 0, 0.4671], ["Te", "2a", 0.3682, 0, 0.7469], ["S", "2a", 0.8589, 0, 0.7168], ["S", "4b", 0.3564, 0.2598, 0.2177]], "relaxed_in": "r²SCAN", "starting_structure": "a calculated one from the Open Quantum Materials Database"}, "ground_state": {"method": "r²SCAN", "program": "dft", "energy_above_hull_meV_per_atom": 52, "magnetic_order": "none"}, "notes_on_the_results": {"notes": ["The k-mesh may be coarse for the vibrations. It wasn't refined further, since a small error in their forces would change the static permittivity by under 4%.", "The least direct gap is only 0.44 eV in r²SCAN, whose gaps are usually too narrow, so the electronic permittivity and the figures that follow from it may be too large. In our tests r²SCAN's ε∞ was 7% above measurement in GaAs, but 29% in Cu₂O, whose band edge has d states.", "Of the 2.55 that the ions add to the mean permittivity, 0.44 comes from the vibration at 255 cm⁻¹ (kinetic energy 85% S), 0.27 from that at 322 cm⁻¹ (75% S and 25% Ge) and 0.24 from that at 351 cm⁻¹ (73% S and 27% Ge). The lowest vibration that adds 0.1 or more is at 163 cm⁻¹ (36% Cu, 32% Zn and 21% Ge), and adds 0.14. The polar vibrations' mean frequency, weighted by what each adds and taken over inverse squares, is 197 cm⁻¹. That leaves out those under 73 cm⁻¹, which together add only 0.03.", "The lowest optical vibration's kinetic energy is 34% Zn, 25% Cu, 16% Te, 13% Ge and 12% S, and the highest one's 73% S and 27% Ge."], "on_the_method": {"known_error": "In our tests against measurements, in r²SCAN, electronic permittivities over 5, in transition metals' compounds, were typically 16% too high (12 crystals), and static ones under 20 in those compounds were 13% off (10, mostly measured at room temperature)."}}, "run_times": {"this_property": ["r²SCAN DFPT Γ-point phonons, permittivity and Born charges with their ground state (8 atoms, 245 k-points, further k-points of its own for the field's response): 3.0 min on 16 vCPUs (AMD EPYC)."]}}